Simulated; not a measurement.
{"formula": "LaAg4", "space_group": "I4/mmm", "property": "plasma frequency and Fermi velocity", "method": {"name": "r²SCAN", "program": "The DFT code and BoltzTraP2 26.3.1", "known_error": "In our tests on 28 metals, its plasma frequencies missed the measured ones by 13% in the median and were mostly too high, most of all in the magnets Fe and FeSn, at 1.7 and 2.6 times the measured."}, "notes": ["BoltzTraP2 interpolated the bands from 708 irreducible k-points. The sums over the Fermi surface are at 300 K, without spin–orbit coupling. The plasma frequency is Drude's, unscreened. All electrons are taken to have one mean free path λ, which isn't calculated. Correlations that make electrons heavier are left out."], "values": {"plasma_frequency_eV": 4.87, "rms_fermi_velocity_1e5_m_per_s": 7.09, "resistivity_times_mean_free_path_1e-16_ohm_m2": 15.5, "lowest_plasma_frequency_eV": 4.3, "highest_plasma_frequency_eV": 5.13, "resistivity_times_mean_free_path_along_best_axis_1e-16_ohm_m2": 14.3, "resistivity_times_mean_free_path_along_worst_axis_1e-16_ohm_m2": 18.8}, "structure": {"cell": {"a": 6.637, "c": 4.965}, "sites": [["La", "2a", 0, 0, 0], ["Ag", "8j", 0.1995, 0.5, 0]], "relaxed_in": "r²SCAN", "starting_structure": "a calculated one from the Open Quantum Materials Database"}, "ground_state": {"method": "r²SCAN", "program": "dft", "energy_above_hull_meV_per_atom": 48, "magnetic_order": "none"}, "notes_on_the_results": {"notes": ["The plasma frequency is 5.13 eV in the ab plane and 4.30 along c, with a root mean square of 4.87. On their own k-mesh, these sums have 0.39 states per eV and atom at the Fermi level.", "The resistivity times λ is 14.3 × 10⁻¹⁶ Ω m² in the ab plane and 18.8 along c, with a harmonic mean of 15.5.", "The remaining notes are on the crystal's structure and ground state.", "The crystal's relaxation began in space group I4/m with 5 atoms in the primitive cell, and ended within 0.03 Å of the higher symmetry of space group I4/mmm."]}, "run_times": {"this_property": ["r²SCAN single point with band energies, 4 runs (5 atoms, 500 k-points): from 10 s (bands at 94 k-points) to 27 s (bands at 320 k-points) on 4 vCPUs (AMD EPYC), summing to 78 s.", "r²SCAN single point with band energies (5 atoms, 500 k-points, bands at 708 k-points): 7 s on 16 vCPUs (AMD EPYC).", "BoltzTraP2, band interpolation and Boltzmann transport, 3 runs (5 atoms, 5 bands): from 8 s (94 irreducible k-points) to 11 s (708 irreducible k-points) on 4 vCPUs (AMD EPYC), summing to 27 s.", "Together these used 8.9 vCPU-minutes."]}}